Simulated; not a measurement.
{"property": "hyperfine couplings of a paramagnetic defect, as ESR and ENDOR would see them", "host": "wurtzite AlN", "formula": "AlN", "defect": "Be on a site of Al next to Hf on a site of Al", "symbol": "Be_Al–Hf_Al", "charge": -1, "spin_S": "1/2", "method": "Every coupling is calculated by DFT, and not measured, in the plane-wave PAW program VASP 6.6.1 (a patched build), with the tensors as in Szász, Hornos, Marsman and Gali (Phys. Rev. B 88, 075202). Each is under its method's name: the screened hybrid HSE06; DD-PBE0, an unscreened hybrid with a share of 1/ε∞ = 0.236 of exact exchange (with ε∞ from r²SCAN in our DFT code); the meta-GGA r²SCAN; or the GGA PBEsol. With less exact exchange a trapped carrier tends to spread further. The cell has 160 sites, on r²SCAN's lattice from our DFT code, with the Γ point alone, a cutoff of 400 eV and the PAW files Al_GW, Be_sv, Hf_sv and N. The starting structure and the spin came from an earlier search over sites, shapes and spins, in r²SCAN and HSE06 in our DFT code. HSE06 relaxed it at that spin, aiming at forces under 0.05 eV/Å. Each method was then made self-consistent at that one structure and spin, from HSE06's orbitals. To show the one k-point's error, which is probably smaller in the hybrids, PBEsol was also run on a 2×2×2 Monkhorst–Pack mesh. The contact term includes VASP's perturbative term for the core's polarisation at N, which VASP finds with a GGA's potential in every method. It leaves out the frozen core's polarisation at Al and Hf. No quadrupole coupling is given for Hf, as the field gradient there depends too much on the PAW file or on spin–orbit coupling. The calculation is scalar-relativistic, with no spin–orbit coupling, and so has no g shift and no orbital term. It has no vibrations either. Nuclear spins, moments and abundances are from EasySpin's table, after Stone (IAEA INDC(NDS)-0658 and 0650).", "lab_check": "Couplings of a host's own d metal, or of a guest like it, with spin in its d shell are hardly checked, and may be as poor as those of other transition metals. For transition-metal guests' own nuclei, the method missed its check against 28 measured couplings: HSE06's median error in a coupling's size was 39%, with 8 within 30%. DD-PBE0's was 39%, r²SCAN's 51% and PBEsol's 48%. Even the 16 d³ and d⁵ ions of V to Fe, which have little orbital moment, were all too small in size in HSE06, by 30 to 57%. The 5 d⁷ and d⁸ ions of Co, Ni and Cu, whose orbital term is left out, were all too large, by 15 to 216%. For nuclei other than transition-metal guests' own, the method passed its check against 73 measured couplings of 45 centres: HSE06's median error in a coupling's size was 7%, with 65 within 30%. DD-PBE0's was 7%, r²SCAN's 10% and PBEsol's 19%. HSE06's median error in 16 measured quadrupole couplings' sizes was 8%, and 58 of 71 centres had the point group of their source's model. Signs weren't checked, and many of the measured values were read from abstracts or from others' tables. Another 8 measured centres have no finished calculation.", "known_error": "In tests in HSE06 on a few centres, the largest coupling of the atom with the most spin changed by up to 7% in a cell twice as large (5 centres, in SiC, AlN, Si₃N₄ and HfO₂), by up to 3% with a higher cutoff and finer grids (9 centres), and by under 1% when relaxed further (10). In the first two of those tests, weaker couplings changed by up to 11% and 6%. All of those were at the Γ point. For five more centres in smaller cells of InGaZnO₄, In₂O₃ and ZnO, three of them at a mean-value point, the higher cutoff and finer grids changed none by over 4%. In narrower gaps the spin reaches further, and the errors are larger: for Se⁺ in Si, in PBEsol, 512 sites on a mesh changed the nearest Si's coupling by about 20%, and a weaker one by over a factor of two. Each PAW file was tested on a few small radicals or free ions, against all-electron X2C in PySCF in the same functional, with the coupling's operator by our own code. Each isotope below has VASP's error in a for the worst test with s-like spin, and for the worst with pure p or d spin, whose a comes from polarisation alone, where there was such a test. Those errors are percentages of the all-electron HSE06 value, and a positive one lies on the side away from zero. With p or d spin, much of r²SCAN's and PBEsol's difference from HSE06 in a is this error in the core's treatment, so b and the atoms' spins compare the functionals more fairly. The field gradients weren't tested in that way. Quadrupole couplings of B, Zn, Ga, Ge and In may be somewhat off. Searching 61 defects again, with three times the random moves, found a lower state at 7 of their 183 stable charges (4%).", "definitions": "Couplings are for H = S·A·I, with the state's whole spin S, and include the sign of the isotope's magnetic moment. The isotropic part a is the contact term. The axial part b is half of the dipolar principal value of largest size, so an axial tensor has a + 2b along its axis and a − b across it. At g = 2, 28.0 MHz splits a line by 1 mT. Vzz is the electric field gradient's principal value of largest size, and η is |Vxx − Vyy|/|Vzz|. In the methods other than HSE06, b and Vzz are from the principal values whose axes lie nearest to HSE06's. An atom's spin is the net spin, in electrons, of all the space that is nearer to it than to any other atom, so a vacancy's is shared among its neighbours. The parts by angular momentum are those within its PAW sphere, which misses much of a diffuse orbital and can take in some of a neighbour's. Places are in Å from the defect's middle. They and the axes are in the Cartesian frame of the primitive cell below. A small v is a vacancy.", "notes": ["Spin lies in the d shell of Hf. Except in high-spin d⁵ and octahedral d³, the missing orbital term can change its couplings by up to a factor of three, or even their sign.", "The quadrupole coupling of Al may be somewhat too small, through its PAW file.", "The quadrupole coupling of Be may be somewhat too large, through its PAW file.", "In r²SCAN the a of Be is a little rough. "], "structure_in_HSE06": {"in_words": "One Be lies on a 4-fold site of Al, with 4 N at 1.77 to 1.94 Å. One Hf lies on a 4-fold site of Al, with 5 N at 2.00 to 2.74 Å. Those two atoms are 2.92 Å apart.", "atoms_as_element_x_y_z_spin": ["Be 0.81 0.40 -1.14 0.00", "Hf -0.81 -0.40 1.14 0.39", "N 0.92 0.44 0.62 0.02", "N 2.23 -0.53 -1.71 0.00", "N 0.71 2.10 -1.72 0.00", "N -0.83 -0.53 -1.59 0.00", "N -2.61 0.44 0.65 0.03", "N -0.85 -2.50 0.76 0.03", "N -0.84 -0.58 3.32 0.06"]}, "spin_on_all_atoms_by_element": {"HSE06": {"Al": 0.31, "Be": 0.0, "Hf": 0.39, "N": 0.29}, "DD-PBE0": {"Al": 0.31, "Be": 0.0, "Hf": 0.39, "N": 0.29}, "r²SCAN": {"Al": 0.31, "Be": 0.0, "Hf": 0.37, "N": 0.31}, "PBEsol": {"Al": 0.34, "Be": 0.0, "Hf": 0.32, "N": 0.34}, "PBEsol on the mesh": {"Al": 0.33, "Be": 0.01, "Hf": 0.36, "N": 0.3}}, "isotopes": {"¹⁷⁷Hf": {"I": "7/2", "γ/2π_MHz/T": 1.728, "Q_barn": 3.37, "natural_abundance_percent": 18.6, "tests_on_radicals": {"with pure d spin": "none", "with s-like spin": {"all_electron_a_in_HSE06_MHz": 511, "VASP's_error_percent": {"HSE06": 10, "r²SCAN": 10, "PBEsol": 12}}, "VASP's_error_in_b_in_HSE06_percent": -7}}, "⁹Be": {"I": "3/2", "γ/2π_MHz/T": -5.983, "Q_barn": 0.0529, "natural_abundance_percent": 100.0, "tests_on_radicals": {"with s-like spin": {"all_electron_a_in_HSE06_MHz": -180, "VASP's_error_percent": {"HSE06": 0, "r²SCAN": -8, "PBEsol": 1}}, "VASP's_error_in_b_in_HSE06_percent": -4}}, "²⁷Al": {"I": "5/2", "γ/2π_MHz/T": 11.103, "Q_barn": 0.1466, "natural_abundance_percent": 100.0, "tests_on_radicals": {"with s-like spin": {"all_electron_a_in_HSE06_MHz": 640, "VASP's_error_percent": {"HSE06": -1, "r²SCAN": -5, "PBEsol": 0}}, "with pure p spin": {"all_electron_a_in_HSE06_MHz": -118, "VASP's_error_percent": {"HSE06": 4, "r²SCAN": 11, "PBEsol": -4}}, "VASP's_error_in_b_in_HSE06_percent": 0}}, "¹⁴N": {"I": "1", "γ/2π_MHz/T": 3.078, "Q_barn": 0.02044, "natural_abundance_percent": 99.632, "tests_on_radicals": {"with s-like spin": {"all_electron_a_in_HSE06_MHz": 127, "VASP's_error_percent": {"HSE06": 2, "r²SCAN": 13, "PBEsol": 5}}, "with pure p spin": {"all_electron_a_in_HSE06_MHz": 26.2, "VASP's_error_percent": {"HSE06": 6, "r²SCAN": 67, "PBEsol": 22}}, "VASP's_error_in_b_in_HSE06_percent": 3}}}, "about_the_shells": "No symmetry was imposed on the runs. The approximate point group has those of the crystal's operations that keep the nearby atoms within 0.07 Å (0.2 Å in a flexible network, if its bonds match), and the main spins and their couplings within 15%, in HSE06 or on a mesh if one was run. Spins and tensors are averaged over it, since the supercell and its k-point often have less symmetry than the defect. Where they split like nuclei by more than that, the group found is too low. A shell is the nuclei of one element that lie about as far from the defect's middle and whose principal values match within about 5% of the largest, by symmetry or by chance. Its values are their mean, and its place, neighbours and axis are those of one of them. Only the defect's own atoms, those with the most spin and the most strongly coupled are given, and none that lies nearly as close to the defect's image in the next cell. The values are for one frozen structure, whose spin can be gathered on fewer atoms than ESR finds. A real centre that hops or tunnels between like distortions shows their average, and one on another of the host's sites may differ.", "approximate_point_group": "C1", "shells": [{"nucleus": "¹⁷⁷Hf", "count": 1, "role": "the defect's own and the one with the most spin in HSE06", "place_Å": "-0.81 -0.40 1.14", "neighbours": "5 N at 2.00 to 2.74 Å", "spin_on_each_atom": {"HSE06": 0.393, "DD-PBE0": 0.39, "r²SCAN": 0.374, "PBEsol": 0.317, "PBEsol on the mesh": 0.362}, "spin_in_its_sphere_in_HSE06": {"s": 0.004, "p": 0.011, "d": 0.267}, "isotropic_a_MHz": {"HSE06": 90.5, "DD-PBE0": 91.0, "r²SCAN": 101, "PBEsol": 96.0, "PBEsol on the mesh": 80.7}, "axial_b_MHz": {"HSE06": 19.4, "DD-PBE0": 19.6, "r²SCAN": 18.7, "PBEsol": 15.9, "PBEsol on the mesh": 18.1}, "principal_values_in_HSE06_MHz": [129, 77.2, 65.0], "axis_of_b_in_HSE06": "0.00 0.97 0.23"}, {"nucleus": "⁹Be", "count": 1, "role": "the defect's own", "place_Å": "0.81 0.40 -1.14", "from_the_nearest_atom_with_the_most_spin_Å": 2.92, "neighbours": "4 N at 1.77 to 1.94 Å", "spin_on_each_atom": {"HSE06": 0.004, "DD-PBE0": 0.004, "r²SCAN": 0.004, "PBEsol": 0.004, "PBEsol on the mesh": 0.005}, "spin_in_its_sphere_in_HSE06": {"p": 0.001}, "isotropic_a_MHz": {"HSE06": -0.71, "DD-PBE0": -0.72, "r²SCAN": -0.78, "PBEsol": -1.13, "PBEsol on the mesh": -0.64}, "axial_b_MHz": {"HSE06": -0.21, "DD-PBE0": -0.21, "r²SCAN": -0.21, "PBEsol": -0.18, "PBEsol on the mesh": -0.2}, "principal_values_in_HSE06_MHz": [-1.14, -0.54, -0.46], "axis_of_b_in_HSE06": "-0.44 -0.18 0.88", "quadrupole_coupling_eQVzz/h_MHz": {"HSE06": 0.42, "DD-PBE0": 0.42, "r²SCAN": 0.41, "PBEsol": 0.4, "PBEsol on the mesh": 0.4}, "η_in_HSE06": 0.84}, {"nucleus": "²⁷Al", "count": 1, "place_Å": "-0.85 -2.37 3.86", "from_the_nearest_atom_with_the_most_spin_Å": 3.35, "neighbours": "4 N at 1.87 to 1.90 Å", "spin_on_each_atom": {"HSE06": 0.013, "DD-PBE0": 0.013, "r²SCAN": 0.013, "PBEsol": 0.014, "PBEsol on the mesh": 0.015}, "spin_in_its_sphere_in_HSE06": {"s": 0.004, "p": 0.005, "d": 0.001}, "isotropic_a_MHz": {"HSE06": 41.2, "DD-PBE0": 41.5, "r²SCAN": 43.3, "PBEsol": 49.4, "PBEsol on the mesh": 41.0}, "axial_b_MHz": {"HSE06": 2.09, "DD-PBE0": 2.1, "r²SCAN": 2.05, "PBEsol": 1.71, "PBEsol on the mesh": 2.2}, "principal_values_in_HSE06_MHz": [45.4, 39.2, 39.1], "axis_of_b_in_HSE06": "0.04 1.00 -0.04", "quadrupole_coupling_eQVzz/h_MHz": {"HSE06": 2.51, "DD-PBE0": 2.51, "r²SCAN": 2.4, "PBEsol": 2.23, "PBEsol on the mesh": 2.37}, "η_in_HSE06": 0.87}, {"nucleus": "²⁷Al", "count": 1, "place_Å": "-3.96 3.05 3.86", "from_the_nearest_atom_with_the_most_spin_Å": 5.41, "neighbours": "4 N at 1.87 to 1.90 Å", "spin_on_each_atom": {"HSE06": 0.006, "DD-PBE0": 0.006, "r²SCAN": 0.007, "PBEsol": 0.008, "PBEsol on the mesh": 0.007}, "spin_in_its_sphere_in_HSE06": {"s": 0.002, "p": 0.002, "d": 0.001}, "isotropic_a_MHz": {"PBEsol": 27.0, "PBEsol on the mesh": 19.5}, "axial_b_MHz": {"HSE06": 0.94, "DD-PBE0": 0.95, "r²SCAN": 1.01, "PBEsol": 0.76, "PBEsol on the mesh": 0.95}, "principal_values_in_HSE06_MHz": [21.8, 19.1, 19.0], "axis_of_b_in_HSE06": "0.91 -0.41 -0.05", "quadrupole_coupling_eQVzz/h_MHz": {"HSE06": 2.13, "DD-PBE0": 2.13, "r²SCAN": 2.09, "PBEsol": 1.96, "PBEsol on the mesh": 2.01}, "η_in_HSE06": 0.67}, {"nucleus": "¹⁴N", "count": 1, "place_Å": "-0.85 3.07 0.74", "from_the_nearest_atom_with_the_most_spin_Å": 3.5, "neighbours": "4 Al at 1.87 to 1.90 Å", "spin_on_each_atom": {"HSE06": 0.036, "DD-PBE0": 0.037, "r²SCAN": 0.04, "PBEsol": 0.033, "PBEsol on the mesh": 0.033}, "spin_in_its_sphere_in_HSE06": {"s": 0.006, "p": 0.014}, "isotropic_a_MHz": {"PBEsol": 21.3, "PBEsol on the mesh": 14.7}, "core's_part_of_a_in_HSE06_MHz": -0.8, "axial_b_MHz": {"HSE06": 1.25, "DD-PBE0": 1.26, "r²SCAN": 1.41, "PBEsol": 0.99, "PBEsol on the mesh": 1.06}, "principal_values_in_HSE06_MHz": [20.7, 17.0, 17.0], "axis_of_b_in_HSE06": "-0.01 0.87 -0.50", "quadrupole_coupling_eQVzz/h_MHz": {"HSE06": -0.11, "DD-PBE0": -0.11, "r²SCAN": -0.12, "PBEsol": -0.05, "PBEsol on the mesh": -0.07}, "η_in_HSE06": 0.85}, {"nucleus": "²⁷Al", "count": 1, "place_Å": "2.27 3.05 3.86", "from_the_nearest_atom_with_the_most_spin_Å": 5.36, "neighbours": "4 N at 1.87 to 1.90 Å", "spin_on_each_atom": {"HSE06": 0.006, "DD-PBE0": 0.006, "r²SCAN": 0.007, "PBEsol": 0.008, "PBEsol on the mesh": 0.007}, "spin_in_its_sphere_in_HSE06": {"s": 0.002, "p": 0.002, "d": 0.001}, "isotropic_a_MHz": {"PBEsol": 24.8, "PBEsol on the mesh": 18.0}, "axial_b_MHz": {"HSE06": 0.91, "DD-PBE0": 0.92, "r²SCAN": 0.98, "PBEsol": 0.74, "PBEsol on the mesh": 0.9}, "principal_values_in_HSE06_MHz": [20.0, 17.3, 17.2], "axis_of_b_in_HSE06": "0.91 0.40 0.05", "quadrupole_coupling_eQVzz/h_MHz": {"HSE06": 2.42, "DD-PBE0": 2.43, "r²SCAN": 2.38, "PBEsol": 2.24, "PBEsol on the mesh": 2.28}, "η_in_HSE06": 0.66}, {"nucleus": "²⁷Al", "count": 1, "place_Å": "0.69 2.14 1.37", "from_the_nearest_atom_with_the_most_spin_Å": 2.97, "neighbours": "4 N at 1.87 to 1.92 Å", "spin_on_each_atom": {"HSE06": 0.095, "DD-PBE0": 0.095, "r²SCAN": 0.096, "PBEsol": 0.081, "PBEsol on the mesh": 0.087}, "spin_in_its_sphere_in_HSE06": {"s": 0.001, "p": 0.01, "d": 0.01}, "isotropic_a_MHz": {"HSE06": 3.5, "DD-PBE0": 4.07, "r²SCAN": 4.3, "PBEsol": 13.6, "PBEsol on the mesh": 11.2}, "axial_b_MHz": {"HSE06": 6.01, "DD-PBE0": 6.04, "r²SCAN": 6.13, "PBEsol": 5.24, "PBEsol on the mesh": 5.85}, "principal_values_in_HSE06_MHz": [15.5, -2.55, -2.45], "axis_of_b_in_HSE06": "0.76 0.59 -0.26", "quadrupole_coupling_eQVzz/h_MHz": {"HSE06": 2.78, "DD-PBE0": 2.78, "r²SCAN": 2.76, "PBEsol": 2.64, "PBEsol on the mesh": 2.69}, "η_in_HSE06": 0.63}, {"nucleus": "²⁷Al", "count": 1, "place_Å": "-2.37 2.15 1.39", "from_the_nearest_atom_with_the_most_spin_Å": 3.0, "neighbours": "4 N at 1.88 to 1.92 Å", "spin_on_each_atom": {"HSE06": 0.101, "DD-PBE0": 0.102, "r²SCAN": 0.102, "PBEsol": 0.087, "PBEsol on the mesh": 0.094}, "spin_in_its_sphere_in_HSE06": {"s": 0.001, "p": 0.011, "d": 0.011}, "isotropic_a_MHz": {"HSE06": 2.69, "DD-PBE0": 3.28, "r²SCAN": 4.06, "PBEsol": 13.2, "PBEsol on the mesh": 10.6}, "axial_b_MHz": {"HSE06": 6.29, "DD-PBE0": 6.33, "r²SCAN": 6.42, "PBEsol": 5.51, "PBEsol on the mesh": 6.24}, "principal_values_in_HSE06_MHz": [15.3, -3.62, -3.59], "axis_of_b_in_HSE06": "0.78 -0.56 0.26", "quadrupole_coupling_eQVzz/h_MHz": {"HSE06": -1.94, "DD-PBE0": -1.93, "r²SCAN": -1.87, "PBEsol": -1.93, "PBEsol on the mesh": -1.76}, "η_in_HSE06": 0.29}], "agreement_between_methods": {"about": "Each is against HSE06. The overlap is 1 − Σ|s − s′|/Σ(|s| + |s′|) over all atoms, and is 1 where their spins are the same. The counts and the mean are over the shells above that have a principal value of 5 MHz or more in HSE06, and the mean is of the changes' sizes, in the principal value whose axis lies nearest to that of HSE06's largest. DD-PBE0 has nearly HSE06's share of exact exchange in this host, so their agreement is little test.", "DD-PBE0": {"overlap_of_the_atoms'_spins": 1.0, "shells_with_the_same_sign_of_a": "7 of 7", "same_strongest_shell": true, "mean_change_in_the_largest_principal_value_percent": 2}, "r²SCAN": {"overlap_of_the_atoms'_spins": 0.97, "shells_with_the_same_sign_of_a": "7 of 7", "same_strongest_shell": true, "mean_change_in_the_largest_principal_value_percent": 11}, "PBEsol": {"overlap_of_the_atoms'_spins": 0.88, "shells_with_the_same_sign_of_a": "7 of 7", "same_strongest_shell": true, "mean_change_in_the_largest_principal_value_percent": 29}}, "host_crystal": {"space_group": "P6_3mc", "primitive_cell_Å": ["3.1071 0.0000 0.0000", "-1.5536 2.6908 0.0000", "0.0000 0.0000 4.9789"], "supercell_matrix": [[-4, 0, 0], [1, -2, 2], [2, 5, 0]], "nearest_image_Å": 12.4}, "run_times": ["a rough start in PBEsol or PBEsol+U, an HSE06 relaxation, and the couplings in HSE06 and then in the three other methods, and in PBEsol on a mesh, in VASP (160 atoms): 5,751 s on 16 vCPUs (AMD EPYC)."]}